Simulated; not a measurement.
{"formula": "NaSrBiBr6", "space_group": "P-31c", "property": "orbital make-up of the electronic states", "method": {"name": "r²SCAN+rVV10, with Löwdin's projections of the states", "program": "our DFT code", "known_error": "In our tests on 61 crystals, our DFT code and VASP agreed within 0.05 eV on a centre and 1 point on a share nine times in ten, but another choice of orbitals often changes a share by 10 to 60% of itself, and typically moves a centre by 0.1 eV, or by 0.3 for an early metal's d and 0.7 for a metal's p."}, "notes": ["Our DFT code projects the states on free atoms' orbitals, made orthogonal by Löwdin's method, and our own script averages over energy, so counts and shares are approximate.", "A shell's centre is the mean energy of the middle 80% of its filled states, over all its element's atoms, and its marks are the means around their 10% and 90% points. Its count includes its share of the bonds, so a formally empty shell has one too.", "Energies are from the valence-band top, and states are counted down to −17 eV. A shell may have gaps between its marks, so its centre is a mean and needn't be a level. Weight in a distant band can pull a mark far out, and the centre too.", "The shares of the highest filled and the lowest empty state are means over any states that are degenerate with them. Those within 0.3 eV can differ, since a flatter band nearby can outweigh that state.", "The rest of the states lies in shells that aren't named, such as most elements' outer s, or in no orbital, as between the atoms. Most metals' empty p shells aren't projected on, so their neighbours' counts and shares take in part of that weight.", "The empty d shell of Sr is projected on for the shares, and not for the counts.", "The d shell of Sr is wide enough to take in part of the neighbours' states, so its weight in the filled states can be too high.", "These states are calculated without spin–orbit coupling, which would split Bi 6p and Br 4p.", "The remaining notes are on the crystal's structure and ground state.", "Without spin–orbit coupling, the gap in r²SCAN+rVV10 of a compound of Pb, Bi or Po can be far wider than the real one, as it is in PbTe and Bi₂Te₃.", "With spin–orbit coupling a gap in r²SCAN+rVV10 is usually too narrow, so it needn't be nearer the real one than the gap without."], "values": {"filled_shells": {"Bi 6s": {"electrons_per_atom": 2.0, "centre_eV": -9.1, "lower_mark_eV": -12.4, "upper_mark_eV": -2.6}, "Bi 6p": {"electrons_per_atom": 2.0, "centre_eV": null, "lower_mark_eV": null, "upper_mark_eV": -2.5}, "Br 4p": {"electrons_per_atom": 5.6, "centre_eV": -1.18, "lower_mark_eV": -2.7, "upper_mark_eV": -0.2}}, "shares_within_0.3_eV_of_the_valence_band_top_percent": {"Br 4p": 93, "Bi 6s": 5, "Sr 4d": 1, "the rest": 1}, "shares_within_0.3_eV_of_the_conduction_band_bottom_percent": {"Bi 6p": 60, "Br 4p": 26, "Sr 4d": 1, "the rest": 13}, "shares_of_the_highest_filled_state_percent": {"Br 4p": 86, "Bi 6s": 10, "Sr 4d": 3, "the rest": 1}, "shares_of_the_lowest_empty_state_percent": {"Bi 6p": 56, "Br 4p": 23, "the rest": 21}}, "structure": {"cell": {"a": 7.451, "c": 12.749}, "sites": [["Na", "2b", 0, 0, 0], ["Sr", "2c", "1/3", "2/3", 0.25], ["Bi", "2d", "2/3", "1/3", 0.25], ["Br", "12i", 0.0171, 0.3501, 0.6216]], "relaxed_in": "r²SCAN+rVV10", "starting_structure": "a calculated one from the Alexandria database"}, "ground_state": {"method": "r²SCAN+rVV10", "program": "our DFT code", "energy_above_hull_meV_per_atom": 31, "magnetic_order": "none"}, "notes_on_the_results": {"notes": ["Part of Bi 6p lies far down, among the s bands, which pull its lower mark down to −12.2 eV, and can pull its centre too, which comes out at −3.65 eV, so neither is given as a value."]}, "run_times": {"this_property": ["Our DFT code, r²SCAN+rVV10 single point with density of states, 2 runs (18 atoms, 48 k-points, 405-point k-mesh for the density of states): 41 to 42 s each on 16 vCPUs (Intel Xeon).", "Of these, the runs added for the analysis of the shells (methods run: r²SCAN+rVV10) used 11 vCPU-minutes.", "Of these, the runs added for the analysis of the band edges (methods run: r²SCAN+rVV10) used 11 vCPU-minutes.", "A calculation may also rest on runs that weren't added for it."]}}